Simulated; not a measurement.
{"reaction": "PH3 + H2O → PH2(OH) + H2", "what": "Exchange of H in phosphine with H2O, in the gas", "ligands": {"OH": "hydroxo"}, "about": "Each species is calculated as one uncharged molecule in vacuum, in its lowest form found, whatever its form in a real solid, liquid or vapour. Molecules are chosen to fill series, and some have never been made.", "series": ["Exchange of H in MH3 with H2O, in the gas", "Exchange of X in PX3 with H2O, in the gas", "Exchange of H in PH3 with a co-reactant, in the gas"], "method": {"program": "The DFT code, in Gaussian basis sets, with all electrons and scalar relativity (X2C).", "structures": "Shapes, conformers and spins were searched with the learned potential OrbMol-v2. The lowest few of each spin were then relaxed in PBE0-D3(BJ), which also gave the harmonic vibrations. That used x2c-TZVPPall on C and H, and the energies' basis on other atoms.", "energies": "Single points on those structures, each with a search for lower electronic states, in x2c-TZVPPall (quadruple zeta from K on) with added diffuse functions, and with no counterpoise correction. Open shells are unrestricted, and so is a singlet where that lowers it. Each species has the spin that is lowest in ωB97M-V, which is the main method. ωB97M(2) is a double hybrid.", "CCSD(T)": "On restricted Hartree–Fock orbitals, in x2c-TZVPPall, plus MP2's change on going to x2c-QZVPPall with added diffuse functions. Hf to Hg instead have cc-pwCVTZ-PP and cc-pwCVQZ-PP, with core potentials. The valence is correlated, with any shells just under it, and the rest is frozen. It isn't extrapolated to a complete basis.", "thermal_terms": "An ideal gas at 1 bar, of rigid rotors with PBE0-D3(BJ)'s unscaled harmonic vibrations. The entropy of modes under about 100 cm⁻¹ is damped by Grimme's formula. Only one conformer counts, so entropies and free energies of floppy molecules are rough. All the methods share these terms, and the spin–orbit shift.", "charges_and_bond_orders": "Intrinsic charges and spin populations come from the DFT code's own form of intrinsic atomic orbitals, and bond orders are Wiberg–Mayer indices in similar orbitals.", "spin_orbit_coupling": "Only degenerate radicals' first-order lowering is counted, from their PBE0 orbitals, or for a free atom from the DFT code's built-in PBE atom."}, "check_against_measurements": "This reaction counts as unchecked, as the check had too few cases like it. On 30 measured exchange enthalpies (nearly all the mean, per ligand, of replacing all of a centre's halides, methyls or hydrides with HF or water), ωB97M-V is off by a mean of 5 kJ/mol (11%), and passes the marks that were set beforehand.", "check_of_the_search": "Of 139 random reactions that were searched again, with 2.5 times the effort and other random starts, 0 of 263 species and 2 of 32 saddles came out over 4 kJ/mol lower. The largest fall in a barrier was 41 kJ/mol (13%). The reaction enthalpies moved by a mean of 0.1 kJ/mol (0.04%). That leaves out 1 whose repeat hadn't ended.", "products_less_reactants": {"enthalpy_at_298_K_kJ_per_mol": {"ωB97M-V": 30.5, "PBE0-D3(BJ)": 37.0, "r²SCAN-D4": 30.0, "ωB97M(2)": 32.1, "CCSD(T)": 33.3}, "agreement": "The 5 values agree on its sign. They span 7 kJ/mol, or 23% of ωB97M-V's.", "its_parts_kJ_per_mol": {"ωB97M-V electronic energy": 40.4, "spin–orbit shift": 0.0, "PBE0-D3(BJ) zero-point energy": -10.3, "heating to 298 K": 0.3}, "PBE0-D3(BJ)_entropy_at_298_K_J_per_mol_K": -17, "ωB97M-V_Gibbs_energy_at_1_bar_kJ_per_mol": {"298 K": 36, "500 K": 39, "700 K": 41}, "D3(BJ)_dispersion's_part_of_PBE0's_value_kJ_per_mol": -1.3}, "barrier": {"path": "One step, in the reactant's spin, in which one molecule of the co-reactant binds to the centre, and passes a hydrogen to the leaving ligand's donor atom. No other mechanism was searched, and one may be faster. Any complex of the two reactants isn't calculated here. Where a Lewis acid meets a base such as NH3 or H2O, the barrier from their complex can be higher by 100 kJ/mol or more.", "search": "It's the lowest found in 16 tries with the learned potential OrbMol-v2, refined in PBE0-D3(BJ). It was followed downhill to both sides in PBE0-D3(BJ) too.", "check_against_measurements": "This kind of step is unchecked, as the check had no such case. A check on 9 measured activation energies (of β-hydride elimination from alkyls of B, Al and Ga, and of the decay of SiH4, Si2H6 and GeH4) missed its marks, as only 5 gave a saddle in PBE0. With ωB97M-V added for such saddles, 9 of the same cases give one, and ωB97M-V is off by a mean of 10 kJ/mol (6.3%), and most on Si2H6, whose saddle lies under its products. Its changes between like molecules are 83% off, and too few are clear for a verdict.", "from_the_separate_reactants_to_the_saddle_without_tunnelling": {"enthalpy_at_298_K_kJ_per_mol": {"ωB97M-V": 271.4, "PBE0-D3(BJ)": 260.3, "r²SCAN-D4": 255.5, "ωB97M(2)": 280.0, "CCSD(T)": 284.8}, "agreement": "The 5 values agree on its sign. They span 29 kJ/mol, or 11% of ωB97M-V's.", "its_parts_kJ_per_mol": {"ωB97M-V electronic energy": 281.3, "spin–orbit shift": 0.0, "PBE0-D3(BJ) zero-point energy": -2.3, "heating to 298 K": -7.6}, "PBE0-D3(BJ)_entropy_at_298_K_J_per_mol_K": -134, "ωB97M-V_Gibbs_energy_at_1_bar_kJ_per_mol": {"298 K": 311, "500 K": 339, "700 K": 366}, "D3(BJ)_dispersion's_part_of_PBE0's_value_kJ_per_mol": -4.4}, "saddle_in_PBE0-D3(BJ)": {"imaginary_wavenumber_cm⁻¹": 1311, "breaking": [{"bond": "O–H", "length_Å": 1.107, "order": 0.5}, {"bond": "P–H", "length_Å": 1.791, "order": 0.44}], "forming": [{"bond": "H–H", "length_Å": 1.168, "order": 0.28}, {"bond": "P–O", "length_Å": 1.913, "order": 0.49}], "moving_hydrogen's_intrinsic_charge_e": 0.31, "centre's_intrinsic_charge_e": 0.33, "atoms_Å": "P 0.000 0.000 0.000; H 0.809 -1.557 -0.358; H -0.126 1.393 -0.425; H 1.232 0.275 0.646; O 0.425 -0.179 -1.857; H 0.862 -1.102 -1.432; H 1.091 0.460 -2.137"}}, "rates": {"method": "Transition-state theory for this one path, with no tunnelling or recrossing, for a free precursor molecule in 100 Pa of the co-reactant. It's capped where the step or its reverse would outrun the collisions of hard spheres 5 Å across. Where the two bind by over about 90 kJ/mol, most of the precursor can be held as their complex, and reacts more slowly than this. It's the forward rate alone, in the high-pressure limit, so a small molecule at a reactor's pressure can be far slower, and a surface far faster. The rates aren't checked against measurements, and an error of 10 kJ/mol changes one 8-fold at 300 °C. The methods share their entropies, whose error can be tenfold too, and isn't in the spread.", "200 °C": {"log10_of_the_rate_per_s": {"ωB97M-V": -27.0, "PBE0-D3(BJ)": -25.8, "r²SCAN-D4": -25.2, "ωB97M(2)": -27.9, "CCSD(T)": -28.5}, "spread_across_methods_in_powers_of_ten": 3.2, "in_ωB97M-V": {"set_by": "the saddle", "ΔH_kJ_per_mol": 271, "log10_of_the_prefactor_of_exp(−ΔH/RT)_per_s": 2.9}}, "300 °C": {"log10_of_the_rate_per_s": {"ωB97M-V": -21.7, "PBE0-D3(BJ)": -20.7, "r²SCAN-D4": -20.2, "ωB97M(2)": -22.5, "CCSD(T)": -22.9}, "spread_across_methods_in_powers_of_ten": 2.7, "in_ωB97M-V": {"set_by": "the saddle", "ΔH_kJ_per_mol": 271, "log10_of_the_prefactor_of_exp(−ΔH/RT)_per_s": 3.0}}, "400 °C": {"log10_of_the_rate_per_s": {"ωB97M-V": -17.9, "PBE0-D3(BJ)": -17.1, "r²SCAN-D4": -16.7, "ωB97M(2)": -18.6, "CCSD(T)": -19.0}, "spread_across_methods_in_powers_of_ten": 2.3, "in_ωB97M-V": {"set_by": "the saddle", "ΔH_kJ_per_mol": 272, "log10_of_the_prefactor_of_exp(−ΔH/RT)_per_s": 3.1}}}, "species": [{"species": "PH3", "name": "phosphine", "formula": "H3P", "spin": "singlet", "starts_relaxed": {"by the learned potential": 16, "by DFT, until clearly higher": 3}, "in_PBE0-D3(BJ)": {"bonds_to_the_centre": [{"ligand": "H", "count": 3, "distances_Å": {"P–H": 1.419}, "bond_order": 1.0, "relaxed_force_constant_N_per_m": 334, "ligand's_intrinsic_charge_e": 0.01}], "angles_degrees": {"H–P–H": [93]}, "centre's_charge_e": {"intrinsic": -0.03, "Bader": 1.5}, "dipole_moment_D": 0.63, "highest_filled_level_eV": -7.89, "orbital_gap_eV": 7.65, "zero_point_energy_kJ_per_mol": 62.8, "entropy_at_298_K_J_per_mol_K": 210, "strongest_harmonic_infrared_bands_[cm⁻¹,km/mol]": [[1002, 17], [1131, 22], [2407, 29], [2418, 100]], "atoms_Å": "P 0.000 0.000 0.000; H 1.240 -0.593 -0.353; H 0.581 1.280 0.195; H 0.134 -0.353 1.368"}}, {"species": "H2O", "name": "water", "formula": "H2O", "smiles": "O", "spin": "singlet"}, {"species": "PH2(OH)", "name": "hydroxyphosphine", "formula": "H3OP", "spin": "singlet", "starts_relaxed": {"by the learned potential": 24, "by DFT, until clearly higher": 4}, "in_PBE0-D3(BJ)": {"bonds_to_the_centre": [{"ligand": "H", "count": 2, "distances_Å": {"P–H": 1.422}, "bond_order": 0.96, "relaxed_force_constant_N_per_m": 318, "ligand's_intrinsic_charge_e": -0.02}, {"ligand": "OH", "count": 1, "distances_Å": {"P–O": 1.657}, "bond_order": 0.85, "relaxed_force_constant_N_per_m": 416, "ligand's_intrinsic_charge_e": -0.4}], "angles_degrees": {"H–P–H": [92], "H–P–O": [98]}, "centre's_charge_e": {"intrinsic": 0.45, "Bader": 1.8}, "dipole_moment_D": 0.69, "highest_filled_level_eV": -7.36, "orbital_gap_eV": 6.64, "zero_point_energy_kJ_per_mol": 82.9, "entropy_at_298_K_J_per_mol_K": 251, "strongest_harmonic_infrared_bands_[cm⁻¹,km/mol]": [[267, 88], [814, 121], [1134, 58], [2373, 166], [3912, 120]], "atoms_Å": "P 0.000 0.000 0.000; H 0.657 -1.185 0.434; H 1.167 0.786 0.209; O -0.795 0.366 1.407; H -1.708 0.579 1.210"}}, {"species": "H2", "name": "hydrogen", "formula": "H2", "smiles": "[H][H]", "spin": "singlet"}], "run_times": ["search over shapes, conformers and spins, with the learned potential OrbMol-v2, 4 runs (2 to 5 atoms): 10 to 13 s each on 4 vCPUs (AMD EPYC).", "PBE0-D3(BJ) relaxations and vibrations, in the DFT code, 4 runs (2 to 5 atoms): 3 to 16 s each on 4 vCPUs (AMD EPYC).", "single points in four functionals, with PBE0's charges and bond orders, in the DFT code, 5 runs (2 to 7 atoms): 10 to 21 s each on 4 vCPUs (AMD EPYC).", "CCSD(T) in a triple-zeta basis, and MP2 in a quadruple-zeta one, in the DFT code, 5 runs (2 to 7 atoms): 3 to 6 s each on 4 vCPUs (AMD EPYC).", "search for the saddle point, with the learned potential OrbMol-v2 (7 atoms): 47 s on 4 vCPUs (AMD EPYC).", "PBE0-D3(BJ) saddle search and vibrations, in the DFT code (7 atoms): 36 s on 4 vCPUs (AMD EPYC)."]}